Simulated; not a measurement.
{"formula": "Rb3Np(PO4)2", "space_group": "C2/m", "property": "relaxed structure and formation energy", "method": {"name": "r²SCAN", "program": "dft", "known_error": "On compounds of Pa to Cm in our tests, with or without rVV10, it missed over 50 measured formation enthalpies by 0.07 to 0.08 eV per atom and 147 volumes by 2.2% on average."}, "notes": ["A learned potential took the relaxation's first steps, and DFT finished it. No distortion of lower symmetry was looked for, except any that an order of spins or orbitals brings, so the crystal may be unstable against one.", "The values with spin–orbit coupling rest on a further run, with no atom moved and the spins started along c. All the others leave it out. With Pa to Cm we haven't tested the coupling's effect on the formation energy against measurement, and it can differ much between functionals and between programs.", "The hull is built from a list of measured and predicted phases of these elements, in the same method. Most of those were relaxed by a learned potential and then loosely by DFT, which in a few left the potential's cell as it was.", "In our tests the cohesive energies of Th to Cm missed by up to 1 eV per atom.", "A label such as Rb1 counts that element's sites, in the structure's order.", "The formation energy is relative to bcc Rb, α-Np, black P (measured enthalpies usually start from red P or else from white P, which lies higher) and O₂ molecules.", "Our list of phases has no other structure of this formula, so none was compared.", "A partly filled 5f shell has several states in r²SCAN, and a calculation can end in one that is up to 0.1 eV per atom above the lowest, with another gap and another ranking of the magnetic orders. An order of the 5f electrons can distort a crystal far more here than it really does: in our tests it strained a cubic one by 3.5%.", "The moments on neptunium are the spins alone, without the orbital moment, which opposes the spin and is usually as large or larger. The real moments on neptunium, and their order, may be quite different, or they may vanish.", "Neptunium has no stable isotope, so this crystal is radioactive.", "With spin–orbit coupling a gap in r²SCAN is usually too narrow, so it needn't be nearer the real one than the gap without.", "r²SCAN can choose the wrong magnetic order, or give one to a crystal that really has none."], "caution": "Some of these results are doubtful; see the notes after them.", "structure": {"cell": {"a": 9.962, "b": 5.789, "c": 8.259, "beta": 91.05}, "sites": [["Rb", "2a", 0, 0, 0], ["Rb", "4i", 0.3138, 0, 0.2352], ["Np", "2c", 0, 0, 0.5], ["P", "4i", 0.3448, 0, 0.7262], ["O", "4i", 0.2213, 0, 0.6089], ["O", "4i", 0.2991, 0, 0.9005], ["O", "8j", 0.0683, 0.282, 0.3078]], "relaxed_in": "r²SCAN", "before_relaxation": {"source": "a calculated one from the Alexandria database", "space_group": "P-3m1", "cell": {"a": 5.859, "c": 8.296}, "sites": [["Rb", "1a", 0, 0, 0], ["Rb", "2d", "1/3", "2/3", 0.247], ["Np", "1b", 0, 0, 0.5], ["P", "2d", "1/3", "2/3", 0.733], ["O", "2d", "1/3", "2/3", 0.917], ["O", "6i", 0.1881, 0.8119, 0.6673]]}}, "values": {"formation_energy_eV_per_atom": -2.686, "energy_above_hull_meV_per_atom": 0, "cohesive_energy_eV_per_atom": 5.27, "band_gap_eV": 1.72, "gap_is_direct": false, "least_direct_gap_eV": 1.73, "density_g_per_cm3": 4.77, "volume_Å3_per_atom": 17.01, "magnetic_order": "ferromagnetic", "kind_of_order_is_decided_in_this_method": false, "net_moment_μB_per_formula_unit": 4.0, "formation_energy_with_spin_orbit_eV_per_atom": -2.668, "band_gap_with_spin_orbit_eV": 1.49, "dimensions_of_bonding": 3, "is_polar": false, "nearest_neighbours_Å": {"P–O": 1.52, "Np–O": 2.37, "Rb–O": 2.77}, "neighbours": {"Rb1": "10 O (4 at 3.09, 2 at 3.11 and 4 at 3.61 Å) [2 more O at 3.94 Å]", "Rb2": "10 O at 2.77 to 3.29 Å", "Np": "6 O (2 at 2.37 and 4 at 2.39 Å) [NpO₆ octahedron, angles 86 to 94°]", "P": "4 O (1 at 1.52, 1 at 1.55 and 2 at 1.56 Å)", "O1 and O3": "1 P at 1.55 to 1.56 Å, 1 Np at 2.37 to 2.39 Å and 3 Rb at 2.88 to 3.24 Å", "O2": "1 P at 1.52 Å and 6 Rb (1 at 2.77 and 5 at 3.11 to 3.61 Å)"}, "shortest_distances_of_other_pairs_Å": {"Rb–P": 3.32, "Rb–Rb": 3.65, "Rb–Np": 3.85}, "lowest_mixture_of_other_formulas": [{"formula": "Rb3PO4", "space_group": "Pnma", "share_of_atoms": 0.571, "formation_energy_eV_per_atom": -2.357, "structure_is_from": "the Materials Project"}, {"formula": "NpPO4", "space_group": "P2_1/c", "share_of_atoms": 0.429, "formation_energy_eV_per_atom": -3.11, "structure_is_by_analogy": true}], "energy_above_that_mixture_meV_per_atom": -7}, "notes_on_the_results": {"notes": ["The crystal's relaxation began in space group P-3m1 with 14 atoms in the primitive cell, and didn't keep that symmetry.", "Through its 6 O, Np shares corners with 6 P. Through its 4 O, P shares corners with 3 Np. That count leaves out Rb.", "The magnetic order is undecided, since the lowest states are too close to rank with confidence.", "The band gap is indirect, from Γ to the zone-boundary point k = (1, 0, −0.5). Both edges of the gap belong to the majority spin. The least direct gap within one spin lies at the zone-boundary point k = (1, 0, −0.5). r²SCAN puts the filled 5f levels of neptunium too high and the empty ones too low, so the real gap may be much wider than r²SCAN's, as it was by 1.5 to 2 eV in our tests of three dioxides. Here k is in the reciprocal axes of the conventional cell.", "A run with spin–orbit coupling can settle in several states, so it was started both afresh and from the saved density of a run without the coupling. The two ended 1 meV per Np atom apart, which is too close to rank. The values with the coupling are those of the start from the density, and the fresh start had a gap of 1.69 eV. These starts can't rule out a still lower state. Each run that read the density was on the DFT code, and its time includes a repeat of the run that saved it."]}, "run_times": {"relaxation_and_ground_state": ["The learned potential PET-OMat, first guess at the structure, which DFT may not use (14 atoms): 8 s on 4 vCPUs (Intel Xeon).", "r²SCAN single point, 5 runs (spin-polarised): from 23 s (14 atoms, 48 k-points, light settings) to 65 s (14 atoms, 144 k-points, light settings) on 4 vCPUs (Intel Xeon), summing to 3.6 min.", "r²SCAN single point, 10 runs (spin-polarised): from 19 s (28 atoms, 72 k-points, light settings) to 1.9 min (28 atoms, 120 k-points) on 16 vCPUs, summing to 7.1 min.", "r²SCAN relaxation, 2 runs (spin-polarised): 36 s (14 atoms, 48 k-points, 9 steps) and 37 min (28 atoms, 120 k-points, 18 steps) on 16 vCPUs (Intel Xeon).", "r²SCAN single point with band energies, 2 runs (14 atoms, 180 k-points, spin-polarised): 22 s (bands at 107 k-points) and 55 s (bands at 22 k-points) on 16 vCPUs.", "r²SCAN single point with band energies (14 atoms, 24 k-points, bands at 15 k-points, spin-polarised): 75 s on 4 vCPUs (Intel Xeon).", "r²SCAN+SOC single point with band energies (14 atoms, 24 k-points, bands at 15 k-points): 72 s on 16 vCPUs (AMD EPYC).", "r²SCAN+SOC single point with band energies, 2 runs (14 atoms, 24 k-points): 4.5 min (bands at 15 k-points) and 11 min (with a search for the band edges over many further k-points) on 4 vCPUs (Intel Xeon).", "Together these used 14 vCPU-hours."]}}